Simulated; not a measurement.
{"formula": "Ba2Ag2ZnO2Se2", "space_group": "I4/mmm", "property": "band gap under pressure", "method": {"name": "r²SCAN, from cells of slightly less and more volume with the shape and atoms relaxed, at 0 K", "program": "dft", "known_error": "In our tests of r²SCAN on nine mostly stiff crystals without moments, the gap's dE/d ln V was on average 1.0 eV from the measured one and its dE/dP 7 meV per GPa, though a soft crystal's error per GPa can be many times that."}, "notes": ["The remaining notes are on the crystal's structure and ground state.", "r²SCAN puts Cu's and Ag's filled d levels too high, so such a compound's gap is typically 0.6 to 1.1 eV too narrow, and can close."], "caution": "The crystal's structure or ground state is in some doubt; see the notes after the results.", "structure": {"cell": {"a": 4.226, "c": 20.275}, "sites": [["Ag", "4d", 0, 0.5, 0.25], ["Ba", "4e", 0, 0, 0.4134], ["Zn", "2a", 0, 0, 0], ["O", "4c", 0, 0.5, 0], ["Se", "4e", 0, 0, 0.1621]], "relaxed_in": "r²SCAN", "starting_structure": "a calculated one from the Open Quantum Materials Database"}, "values": {"gap_slope_with_pressure_meV_per_GPa": 59.4, "gap_slope_with_log_volume_eV": -3.89, "least_direct_gap_slope_with_log_volume_eV": -3.9, "hydrostatic_bulk_modulus_GPa": 65.4}, "ground_state": {"method": "r²SCAN", "program": "dft", "energy_above_hull_meV_per_atom": 42, "band_gap_eV": 0.87, "magnetic_order": "none"}, "notes_on_the_results": {"notes": ["With 2% less and more volume (steps of 0.02 in ln V), and the shape and atoms relaxed, the pressure changes by +1.37 and −1.25 GPa, which is a bulk modulus of 65.4 GPa. Each 1% of volume changes a by 0.20% and c by 0.59%.", "The r²SCAN gap changes by +76 meV when squeezed and by −79 meV when stretched, so dE/d ln V is −3.89 eV and dE/dP is 59.4 meV per GPa.", "The gap stays direct, so the least direct gap has nearly the same slope.", "The remaining notes are on the crystal's structure and ground state.", "Another structure of this formula, one from the Materials Project in space group Cmce, lies 21 meV per atom below the crystal."]}, "run_times": {"this_property": ["r²SCAN relaxation in a fixed cell, 2 runs (9 atoms, 243 k-points): 10 s (1 step) and 12 s (2 steps) on 4 vCPUs (AMD EPYC).", "r²SCAN relaxation in a fixed cell, 3 runs (9 atoms, 243 k-points): from 6 s (1 step) to 9 s (3 steps) on 16 vCPUs (AMD EPYC), summing to 22 s.", "r²SCAN single point with band energies, 3 runs (9 atoms, 128 k-points, bands at 26 k-points): 11 to 13 s each on 4 vCPUs (AMD EPYC), summing to 36 s.", "Together these used 9.7 vCPU-minutes."]}}